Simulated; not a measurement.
{"formula": "CsRbSe", "space_group": "Pnma", "property": "spin–orbit splittings at the band edges", "method": {"name": "r²SCAN with spin–orbit coupling", "program": "dft", "known_error": "In our tests on 11 semiconductors with no atom heavier than tellurium, r²SCAN's split-off energies were typically 5% under the measured ones (in Carrier and Wei, arXiv:cond-mat/0403409), while its gaps are usually too narrow, and its spin splittings have had only one test against measurement (Sakano et al., arXiv:1205.3005)."}, "notes": ["The bands, and so the gap, were made self-consistent with spin–orbit coupling, with no atom moved.", "The crystal has an inversion, which with time reversal keeps every level twofold, so no band's spins are split.", "The remaining notes are on the crystal's structure and ground state.", "The gap in r²SCAN+rVV10 is typically 20 to 30% too narrow, by our tests."], "values": {"r²SCAN_gap_without_the_coupling_eV": 2.61, "r²SCAN_gap_with_the_coupling_eV": 2.56, "valence_top_at": "Γ", "conduction_bottom_at": "Γ", "valence_spin_splitting_meV": 0, "valence_spin_splitting_coefficient_α_eV_Å": 0, "conduction_spin_splitting_meV": 0, "conduction_spin_splitting_coefficient_α_eV_Å": 0}, "structure": {"cell": {"a": 8.696, "b": 5.418, "c": 10.205}, "sites": [["Cs", "4c", 0.0222, 0.25, 0.1843], ["Rb", "4c", 0.1525, 0.25, 0.5762], ["Se", "4c", 0.261, 0.25, 0.8933]], "relaxed_in": "r²SCAN+rVV10", "starting_structure": "a calculated one from the Alexandria database"}, "ground_state": {"method": "r²SCAN+rVV10", "program": "dft", "energy_above_hull_meV_per_atom": 0, "magnetic_order": "none"}, "notes_on_the_results": {"notes": ["Without the coupling, neither edge is a threefold level that lies clear of the other bands, so no split-off energy is given."]}, "run_times": {"this_property": ["r²SCAN single point, 2 runs (12 atoms): 12 s (90 k-points) and 13 s (24 k-points) on 4 vCPUs (AMD EPYC).", "r²SCAN single point with band energies (12 atoms, 24 k-points, bands at 58 k-points): 9 s on 16 vCPUs (AMD EPYC).", "r²SCAN single point with band energies (12 atoms, 24 k-points, bands at 4 k-points): 14 s on 4 vCPUs (AMD EPYC).", "r²SCAN+SOC single point with band energies (12 atoms, 24 k-points, with a search for the band edges over many further k-points): 18 s on 16 vCPUs (AMD EPYC).", "Together these used 9.8 vCPU-minutes."]}}